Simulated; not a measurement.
{"material": "amorphous SiO₂/largely crystalline HfO₂ with an oxide layer of 75% Ba and 25% Eu", "family": "dipole layers between amorphous silica and largely crystalline hafnia", "design": {"dopant": "Eu", "codopant": "Ba", "share": 75}, "added_cations_1e14_per_cm2": {"Ba": 5.44, "Eu": 1.81}, "method": "Learned potentials made this structure. NEP89 quenched the two films, and PET-MAD relaxed them, and then, with every mass set to 25 u, melted the middle of the stack at 5000 K, held it at 3200 K for 4.5 ps, cooled it to 1400 K in 9 ps and then to 100 K, and relaxed it. r²SCAN in VASP at 420 eV (PAW, Γ point, dipole correction) then relaxed it for up to 12 steps, towards 0.12 eV/Å. Atoms tagged 0 stayed where the potentials put them, and those tagged 2 moved as one body. A threshold shift is the vacuum step of a blank, which is the same stack with a layer of HfO₂, less this stack's. The learned potential is poor for open 4f shells, so it melted Y in place of Eu, and only the DFT relaxation tells the two apart. There Eu is trivalent, with its 4f electrons held in the core, so their levels are left out of the gap. Our DFT code has no PAW file of Eu, Gd or Yb with 4f in the core, so VASP calculated these cells. The undoped ones are our DFT code's.", "check_against_measurements": "This method missed its check: for six elements, differences between mean shifts were 0.32 V off, where 0.25 was allowed and predicting no change gives 0.44. That supports a large change's direction, and not its size. The other quantities are unchecked. No measured shift was compared for Ba. No measured shift was compared for Eu.", "limits": "There is no silicon channel, gate metal or fixed charge, and the layer was put at the interface by hand. The potentials have no explicit long-range electrostatics. PET-MAD's energies favour large dipoles more than r²SCAN's do, so it probably exaggerates differences between layers. The slab's free faces can set its gap. The melt's height is fixed by an assumed volume for each oxide, which the added thickness mostly repeats.", "note": "This is one small glass. Its step scatters from glass to glass by 0.6 to 1.2 V, depending on the layer, so only the mean of many is a prediction. A state's shares are of its weight inside VASP's PAW spheres, and another division would give other shares.", "zero_of_the_shifts": "The blank only adds HfO₂ to HfO₂, which should shift nothing, yet its vacuum step lies 0.26 ± 0.05 V from that of the stack with no layer, for an unknown cause. So the zero of these shifts is unsure by about that much, and those from the blank were mostly more negative than the measured ones.", "threshold_shift_of_all_cells_V": {"mean": -1.198, "standard_error": 0.086, "cells": 127, "mean_from_the_stack_with_no_layer": -0.934}, "r2SCAN": {"vacuum_step_hafnia_less_silica_eV": -0.025, "slab_gap_eV": 3.761, "highest_filled_state_shares": {"O": 0.93, "Si": 0.0, "Hf": 0.07, "Ba": 0.0, "Eu": 0.0}, "lowest_empty_state_shares": {"O": 0.4, "Si": 0.08, "Hf": 0.17, "Ba": 0.22, "Eu": 0.12}, "threshold_shift_V": -1.546, "largest_force_left_eV_per_angstrom": 0.173, "dopants": {"Ba": {"effective_coordination_number": 5.19, "oxygen_bond_angstrom": 2.684, "share_of_its_oxygens_on_Si": 0.68, "share_of_its_oxygens_on_Hf": 0.4}, "Eu": {"effective_coordination_number": 6.2, "oxygen_bond_angstrom": 2.348, "share_of_its_oxygens_on_Si": 0.64, "share_of_its_oxygens_on_Hf": 0.43}}, "Si_O_Si_bridges": 41, "oxygens_on_one_Si": 14, "O_O_bonds": 0}, "structure_from_the_learned_potentials": {"cell_angstrom": [10.5, 10.5, 30.0], "elements": "O Si Si O O Si Si O O Si O O O O O O Si Si O O O O O Si O O O O O Si O O Si Si Si O O O O O Si O Si O O Si O Si O O O O O O Si Si Si O Si O Si O O O O O Si Si Si O O O O O O O Hf O O Hf Hf O Hf O Hf O O Hf O O O Hf O O Hf O Hf O O Hf O O O O Hf O O O Hf Hf O O O Hf O Hf O Hf O O O Hf O Hf O Hf O O O Hf O O Hf O O Hf O Hf O O O Hf O O Ba O O Ba Ba Ba O O O O Ba Ba Eu Eu O O O", "tags": "01110110100100100000110011110000010110001101001101000110001101001101100012212112121121211212222111121122221221122221211121122112121112212211212211111111111111111", "positions_angstrom": [[3.617, 1.126, 7.592], [0.303, 0.737, 11.966], [4.899, 9.875, 12.375], [7.869, 0.964, 10.24], [2.63, 7.328, 5.765], [8.376, 6.645, 12.84], [3.058, 1.744, 11.684], [6.095, 4.151, 6.002], [6.133, 6.354, 15.97], [1.507, 3.139, 6.388], [9.418, 0.23, 6.219], [10.367, 7.509, 11.055], [2.141, 4.634, 6.149], [0.182, 6.115, 6.211], [6.02, 2.802, 10.376], [10.441, 2.784, 6.055], [6.279, 2.517, 6.192], [1.749, 6.162, 6.541], [7.219, 9.412, 7.07], [8.988, 1.961, 8.142], [0.849, 9.738, 12.053], [9.745, 6.272, 13.718], [2.459, 2.173, 5.491], [8.832, 9.543, 7.171], [1.523, 1.858, 12.278], [2.079, 8.313, 10.21], [7.988, 8.142, 12.81], [2.068, 7.416, 12.677], [9.32, 8.074, 6.775], [2.61, 7.685, 8.86], [4.846, 8.746, 6.532], [6.202, 2.205, 7.791], [6.778, 5.261, 6.992], [6.655, 5.098, 15.122], [9.443, 6.507, 7.147], [10.407, 1.128, 10.41], [6.076, 0.459, 11.938], [1.699, 2.822, 7.982], [9.465, 6.393, 8.778], [7.808, 2.2, 5.74], [10.131, 6.087, 15.298], [5.486, 6.166, 11.069], [3.26, 8.761, 6.308], [0.299, 4.902, 10.679], [5.09, 1.649, 5.475], [9.194, 1.832, 6.517], [2.914, 1.645, 10.081], [1.226, 8.233, 11.611], [9.324, 9.931, 8.67], [8.501, 5.846, 11.377], [3.969, 6.852, 9.174], [2.619, 8.9, 7.786], [6.53, 4.688, 8.492], [9.687, 1.066, 13.043], [6.893, 1.67, 11.267], [3.077, 2.262, 8.619], [6.088, 8.315, 7.438], [6.265, 6.781, 6.948], [9.827, 6.132, 10.367], [3.572, 0.347, 12.309], [3.602, 1.123, 5.961], [3.924, 3.012, 12.184], [8.343, 5.433, 6.648], [1.749, 6.509, 8.148], [4.76, 8.675, 11.28], [9.156, 6.869, 16.318], [5.746, 3.326, 8.869], [9.204, 0.891, 9.357], [5.149, 7.494, 10.213], [5.972, 8.356, 9.07], [3.092, 10.142, 5.458], [4.138, 3.494, 8.719], [7.928, 0.941, 18.448], [0.226, 7.894, 22.518], [0.275, 9.645, 24.473], [9.361, 6.207, 20.156], [1.641, 9.644, 22.998], [3.864, 8.327, 19.298], [7.753, 4.342, 16.0], [6.889, 2.637, 23.017], [10.456, 7.847, 20.363], [5.478, 0.892, 22.528], [1.922, 4.774, 16.387], [5.552, 4.132, 14.397], [9.481, 4.388, 24.109], [1.325, 6.134, 20.88], [8.333, 9.641, 24.539], [10.386, 4.491, 20.241], [1.265, 4.589, 18.731], [8.001, 4.387, 22.73], [2.778, 4.577, 14.701], [6.889, 6.138, 23.016], [3.076, 9.642, 24.533], [8.335, 6.141, 24.538], [1.64, 2.643, 22.996], [6.619, 9.485, 20.804], [5.522, 7.783, 20.375], [1.986, 9.402, 17.004], [3.179, 5.995, 17.339], [6.893, 9.639, 23.012], [1.429, 9.696, 20.729], [9.324, 2.585, 20.55], [5.519, 2.637, 24.489], [5.474, 4.387, 22.53], [1.639, 6.144, 22.998], [2.755, 7.894, 22.714], [9.312, 9.738, 20.619], [8.004, 7.889, 22.725], [9.479, 7.89, 24.108], [2.691, 6.152, 19.268], [6.645, 6.118, 20.877], [5.475, 7.883, 22.53], [8.334, 2.637, 24.542], [9.482, 0.89, 24.107], [5.52, 6.136, 24.489], [2.514, 9.723, 18.907], [0.224, 4.392, 22.517], [7.733, 2.784, 19.266], [9.739, 9.871, 16.065], [0.838, 0.996, 18.712], [0.277, 2.643, 24.474], [2.454, 2.541, 18.962], [3.704, 3.976, 19.499], [4.222, 4.391, 24.111], [5.519, 9.64, 24.48], [0.181, 8.44, 16.946], [2.228, 2.831, 16.91], [2.758, 0.891, 22.712], [6.582, 2.816, 20.871], [4.223, 7.89, 24.111], [4.181, 6.19, 20.586], [6.735, 7.904, 18.709], [10.484, 0.918, 20.512], [2.754, 4.396, 22.715], [0.275, 6.141, 24.475], [7.848, 9.558, 19.222], [0.229, 0.897, 22.517], [4.224, 0.89, 24.109], [1.416, 2.597, 20.775], [3.548, 0.91, 18.899], [8.006, 0.89, 22.722], [5.397, 4.497, 20.45], [3.077, 2.642, 24.525], [3.077, 6.144, 24.53], [10.069, 1.852, 16.643], [1.036, 6.843, 15.741], [6.442, 4.287, 18.722], [9.804, 3.652, 12.87], [7.877, 10.004, 14.251], [3.774, 7.542, 15.23], [1.288, 7.699, 18.83], [7.302, 5.612, 13.586], [5.14, 9.454, 13.886], [7.414, 2.692, 12.386], [3.896, 2.32, 14.908], [2.633, 5.29, 11.456], [7.709, 5.908, 17.797], [5.939, 4.358, 12.253], [10.496, 4.517, 15.544], [9.092, 4.096, 18.577], [9.408, 8.436, 18.542]]}, "structure_after_r2SCAN": {"cell_angstrom": [10.5, 10.5, 30.0], "elements": "O Si Si O O Si Si O O Si O O O O O O Si Si O O O O O Si O O O O O Si O O Si Si Si O O O O O Si O Si O O Si O Si O O O O O O Si Si Si O Si O Si O O O O O Si Si Si O O O O O O O Hf O O Hf Hf O Hf O Hf O O Hf O O O Hf O O Hf O Hf O O Hf O O O O Hf O O O Hf Hf O O O Hf O Hf O Hf O O O Hf O Hf O Hf O O O Hf O O Hf O O Hf O Hf O O O Hf O O Ba O O Ba Ba Ba O O O O Ba Ba Eu Eu O O O", "tags": "01110110100100100000110011110000010110001101001101000110001101001101100012212112121121211212222111121122221221122221211121122112121112212211212211111111111111111", "positions_angstrom": [[3.617, 1.126, 7.592], [0.243, 0.857, 11.94], [4.805, 9.893, 12.318], [7.866, 0.931, 10.242], [2.63, 7.328, 5.765], [8.099, 6.72, 12.682], [2.998, 1.748, 11.66], [6.095, 4.151, 6.002], [6.028, 6.413, 15.82], [1.507, 3.139, 6.388], [9.418, 0.23, 6.219], [10.255, 7.633, 11.009], [2.141, 4.634, 6.149], [0.182, 6.115, 6.211], [6.016, 2.768, 10.345], [10.441, 2.784, 6.055], [6.279, 2.517, 6.192], [1.749, 6.162, 6.541], [7.219, 9.412, 7.07], [8.988, 1.961, 8.142], [0.736, 9.842, 11.985], [9.549, 6.614, 13.488], [2.459, 2.173, 5.491], [8.832, 9.543, 7.171], [1.479, 1.94, 12.26], [2.028, 8.298, 10.2], [7.494, 8.143, 12.57], [1.936, 7.607, 12.726], [9.32, 8.074, 6.775], [2.61, 7.685, 8.86], [4.846, 8.746, 6.532], [6.202, 2.205, 7.791], [6.778, 5.261, 6.992], [6.518, 5.087, 15.065], [9.443, 6.507, 7.147], [10.387, 1.236, 10.374], [5.967, 0.442, 11.809], [1.699, 2.822, 7.982], [9.465, 6.393, 8.778], [7.808, 2.2, 5.74], [9.903, 6.426, 15.059], [5.454, 6.19, 11.079], [3.26, 8.761, 6.308], [0.271, 5.027, 10.774], [5.09, 1.649, 5.475], [9.194, 1.832, 6.517], [2.892, 1.621, 10.061], [1.126, 8.335, 11.571], [9.324, 9.931, 8.67], [8.382, 5.894, 11.26], [3.969, 6.852, 9.174], [2.619, 8.9, 7.786], [6.53, 4.688, 8.492], [9.623, 1.206, 13.001], [6.857, 1.633, 11.236], [3.077, 2.262, 8.619], [6.088, 8.315, 7.438], [6.265, 6.781, 6.948], [9.773, 6.212, 10.373], [3.461, 0.329, 12.257], [3.602, 1.123, 5.961], [3.878, 2.99, 12.177], [8.343, 5.433, 6.648], [1.749, 6.509, 8.148], [4.658, 8.677, 11.252], [8.882, 7.207, 16.025], [5.746, 3.326, 8.869], [9.196, 0.895, 9.35], [5.126, 7.507, 10.211], [5.972, 8.356, 9.07], [3.092, 10.142, 5.458], [4.138, 3.494, 8.719], [7.513, 1.318, 18.108], [-0.179, 8.3, 22.166], [-0.131, 10.051, 24.121], [9.004, 6.578, 19.828], [1.235, 10.049, 22.646], [3.465, 8.726, 18.991], [7.58, 4.224, 15.882], [6.484, 3.042, 22.665], [10.062, 8.24, 20.045], [5.073, 1.297, 22.176], [1.657, 5.086, 16.119], [5.35, 4.181, 14.358], [9.076, 4.793, 23.757], [0.945, 6.533, 20.542], [7.928, 10.047, 24.186], [10.043, 4.843, 19.933], [0.932, 4.973, 18.41], [7.595, 4.792, 22.378], [2.51, 4.796, 14.427], [6.484, 6.543, 22.664], [2.671, 10.047, 24.18], [7.93, 6.546, 24.186], [1.235, 3.048, 22.643], [6.251, 9.874, 20.468], [5.126, 8.193, 20.048], [1.69, 9.74, 16.698], [2.902, 6.296, 17.084], [6.487, 10.044, 22.66], [1.035, 10.079, 20.406], [8.927, 2.922, 20.217], [5.114, 3.042, 24.137], [5.068, 4.792, 22.178], [1.234, 6.549, 22.646], [2.35, 8.3, 22.362], [8.932, 10.128, 20.259], [7.599, 8.294, 22.373], [9.074, 8.295, 23.756], [2.311, 6.559, 18.967], [6.27, 6.539, 20.501], [5.07, 8.288, 22.178], [7.929, 3.042, 24.19], [9.076, 1.296, 23.755], [5.115, 6.541, 24.137], [2.133, 10.132, 18.6], [-0.181, 4.798, 22.165], [7.354, 3.17, 18.931], [9.452, 10.217, 15.873], [0.5, 1.356, 18.408], [-0.129, 3.048, 24.122], [2.087, 2.902, 18.684], [3.362, 4.292, 19.21], [3.817, 4.796, 23.758], [5.114, 10.045, 24.127], [-0.116, 8.763, 16.698], [1.893, 3.163, 16.652], [2.352, 1.297, 22.36], [6.217, 3.215, 20.532], [3.817, 8.296, 23.758], [3.818, 6.571, 20.222], [6.305, 8.36, 18.366], [10.091, 1.293, 20.185], [2.348, 4.801, 22.362], [-0.13, 6.546, 24.123], [7.46, 9.952, 18.892], [-0.177, 1.302, 22.164], [3.819, 1.295, 23.757], [1.0, 3.015, 20.443], [3.201, 1.288, 18.578], [7.601, 1.295, 22.37], [5.035, 4.886, 20.112], [2.672, 3.048, 24.173], [2.672, 6.55, 24.178], [9.607, 2.288, 16.353], [0.796, 7.158, 15.54], [6.106, 4.686, 18.416], [9.644, 3.797, 12.808], [7.766, 10.046, 14.026], [3.603, 7.86, 15.154], [0.912, 8.105, 18.519], [7.244, 5.555, 13.524], [5.072, 9.57, 13.85], [7.34, 2.627, 12.394], [3.632, 2.44, 14.91], [2.529, 5.383, 11.829], [7.484, 6.379, 17.722], [5.814, 4.315, 12.207], [10.244, 4.851, 15.298], [8.78, 4.468, 18.335], [8.995, 8.743, 18.231]]}, "run_times": ["melt and quench of 2 cells with the learned potential PET-MAD, 64 runs (161 atoms): 1,944 to 5,264 s each on 4 vCPUs (AMD EPYC, Intel Xeon).", "r²SCAN relaxation in VASP, 128 runs (161 atoms): 1,142 to 6,429 s each on 16 vCPUs (AMD EPYC, Intel Xeon).", "HSE06 single point in VASP, 4 runs (161 atoms): 1,401 to 2,580 s each on 16 vCPUs (AMD EPYC)."]}